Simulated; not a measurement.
{"formula": "InAsS3", "space_group": "Cmc2_1", "property": "point defect", "of": {"defect": "As on In's site"}, "method": {"name": "HSE06 supercell at one k-point, with the atoms held where r²SCAN+rVV10 left them after a search in PBEsol, and corrected for its size", "program": "VASP 6.6.1, with our DFT code for the band gap and the permittivities, and pydefect 0.10.1 for the correction"}, "notes": ["Charges from +2 to 0 were calculated, in a supercell of 50 atoms whose images lie 9.7 Å apart. There, at one mean-value k-point, away from Γ, VASP relaxed ten defect structures with PBEsol, and then, with r²SCAN+rVV10, the best at each charge that the defect held. A relaxation stops, often at its first step in the second functional, once it is predicted to gain under 4 meV more in the first or 8 meV in the second, and that gain is counted. One that runs out of steps may have up to 50 meV left. The size correction (after Kumagai and Oba) uses a static permittivity of 8 to 96 by axis.", "VASP then ran HSE06 on one of the defect's structures and on the perfect cell, with the atoms held. Those are the states that were stable in r²SCAN or might become so, and the hybrid hasn't tested any other charge. The valence-band top is the perfect cell's highest level, moved by r²SCAN's step from its k-point to the true top, and the gap of 1.5 eV is HSE06's by our DFT code.", "Only the nearest neighbours are listed, so longer bonds may be left out.", "The remaining notes are on the crystal's structure and ground state.", "The gap in r²SCAN+rVV10 is typically 20 to 30% too narrow, by our tests."], "caution": "Some of these results are doubtful; see the notes after them.", "values": {"host_band_gap_eV": 1.5, "stable_charges": [0], "further_charges_may_be_stable": true, "transition_levels": []}, "structure": {"cell": {"a": 3.692, "b": 18.704, "c": 6.313}, "sites": [["In", "4a", 0, 0.164, 0], ["As", "4a", 0, 0.3546, 0.001], ["S", "4a", 0, 0.0803, 0.3419], ["S", "4a", 0, 0.2505, 0.6501], ["S", "4a", 0, 0.4137, 0.3225]], "relaxed_in": "r²SCAN+rVV10", "starting_structure": "a calculated one from the Alexandria database"}, "ground_state": {"method": "r²SCAN+rVV10", "program": "our DFT code", "energy_above_hull_meV_per_atom": 40, "magnetic_order": "none"}, "notes_on_the_results": {"notes": ["The defect is neutral at every Fermi level, with no level found in the gap. No positive state was found to be stable in the gap. No negative state was found to be stable in the gap.", "Counting from the valence-band top, the study from r²SCAN+rVV10's energies, in the same gap, has no level in the gap.", "At a charge of 0, it has 3 S at 2.25 to 2.38 Å, where In had 6 S at 2.60 to 2.74 Å (of which 3 S are now 3.12 to 3.17 Å away), and lies 0.5 Å off the site.", "No run was made at a negative charge, since the search stops where PBEsol shows no level of the defect's own for more electrons, so such a state isn't ruled out."], "on_the_method": {"known_error": "This sort of defect wasn't checked systematically, but donors' levels deeper than 0.1 eV were 0.3 eV from measured ones on average, and anion vacancies' 0.5 eV."}}, "run_times": {"this_property": ["Our DFT code, r²SCAN single point, 2 runs (10 atoms): 10 s (40 k-points) and 15 s (200 k-points) on 4 vCPUs (AMD EPYC).", "Our DFT code, r²SCAN single point with band energies, 3 runs (10 atoms, 40 k-points): from 10 s (bands at 8 k-points) to 21 s (bands at 63 k-points) on 4 vCPUs (AMD EPYC), summing to 45 s.", "Our DFT code, HSE06 single point with band energies (10 atoms, 100 k-points, bands at 2 k-points): 2.2 min on 16 vCPUs (Intel Xeon).", "Our DFT code, r²SCAN single point with band energies (10 atoms, 135 k-points, bands at 4 k-points): 17 s on 4 vCPUs (Intel Xeon).", "Our DFT code, r²SCAN DFPT Γ-point phonons, permittivity and Born charges with their ground state (10 atoms, 60 k-points, 240-point k-mesh for the density and further k-points of its own for the field's response): 67 s on 16 vCPUs (Intel Xeon).", "pydefect, finite-size charge corrections, 5 runs: 2 to 4 s each on 4 vCPUs (Intel Xeon), summing to 14 s.", "Its runs, timed or not, include those on the perfect crystal, and the semilocal search for the defect's structures."]}}